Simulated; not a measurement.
{"material": "amorphous SiO₂/largely crystalline HfO₂ with an oxide layer of 75% Ho and 25% Ge", "family": "dipole layers between amorphous silica and largely crystalline hafnia", "design": {"dopant": "Ho", "codopant": "Ge", "share": 25}, "added_cations_1e14_per_cm2": {"Ge": 1.81, "Ho": 5.44}, "method": "Learned potentials made this structure. NEP89 quenched the two films, and PET-MAD relaxed them, and then, with every mass set to 25 u, melted the middle of the stack at 5000 K, held it at 3200 K for 4.5 ps, cooled it to 1400 K in 9 ps and then to 100 K, and relaxed it. r²SCAN in our DFT code at 500 eV (PAW, Γ point, dipole correction) then relaxed it for up to 12 steps, towards 0.12 eV/Å. Atoms tagged 0 stayed where the potentials put them, and those tagged 2 moved as one body. The undoped stacks' and crystalline oxides' values were calculated beforehand in our DFT code, with the same PAW files. A threshold shift is the vacuum step of a blank, which is the same stack with a layer of HfO₂, less this stack's. The learned potential is poor for open 4f shells, so it melted Y in place of Ho, and only the DFT relaxation tells the two apart. There Ho is trivalent, with its 4f electrons held in the core, so their levels are left out of the gap.", "check_against_measurements": "This method missed its check: for six elements, differences between mean shifts were 0.32 V off, where 0.25 was allowed and predicting no change gives 0.44. That supports a large change's direction, and not its size. The other quantities are unchecked. No measured shift was compared for Ge. No measured shift was compared for Ho.", "limits": "There is no silicon channel, gate metal or fixed charge, and the layer was put at the interface by hand. The potentials have no explicit long-range electrostatics. PET-MAD's energies favour large dipoles more than r²SCAN's do, so it probably exaggerates differences between layers. The slab's free faces can set its gap. The melt's height is fixed by an assumed volume for each oxide, which the added thickness mostly repeats.", "note": "This is one small glass. Its step scatters from glass to glass by 0.6 to 1.2 V, depending on the layer, so only the mean of many is a prediction. A state's shares are as our DFT code divides it among the atoms, and another division would give other shares.", "caution": "Some of these results are doubtful; see the notes after them.", "zero_of_the_shifts": "The blank only adds HfO₂ to HfO₂, which should shift nothing, yet its vacuum step lies 0.26 ± 0.05 V from that of the stack with no layer, for an unknown cause. So the zero of these shifts is unsure by about that much, and those from the blank were mostly more negative than the measured ones.", "threshold_shift_of_all_cells_V": {"mean": -0.332, "standard_error": 0.077, "cells": 127, "mean_from_the_stack_with_no_layer": -0.067}, "r2SCAN": {"vacuum_step_hafnia_less_silica_eV": -1.502, "slab_gap_eV": 3.917, "highest_filled_state_shares": {"Si": 0.04, "O": 0.94, "Hf": 0.0, "Ho": 0.02, "Ge": 0.0}, "lowest_empty_state_shares": {"Si": 0.0, "O": 0.42, "Hf": 0.55, "Ho": 0.02, "Ge": 0.01}, "threshold_shift_V": -0.339, "largest_force_left_eV_per_angstrom": 0.068, "dopants": {"Ge": {"effective_coordination_number": 3.98, "oxygen_bond_angstrom": 1.749, "share_of_its_oxygens_on_Si": 0.29, "share_of_its_oxygens_on_Hf": 0.43}, "Ho": {"effective_coordination_number": 5.76, "oxygen_bond_angstrom": 2.289, "share_of_its_oxygens_on_Si": 0.45, "share_of_its_oxygens_on_Hf": 0.72}}, "Si_O_Si_bridges": 40, "oxygens_on_one_Si": 16, "O_O_bonds": 0}, "structure_from_the_learned_potentials": {"cell_angstrom": [10.5, 10.5, 29.0], "elements": "Si O O O O Si Si O O O Si O Si O O Si Si O Si Si O O O O O O O Si O O Si O O O O O O O Si O Si Si O O Si O Si O O O O Si O O O O Si O O O Si O O Si O O Si O O Si Si Si O O O O Hf O O Hf Hf O O O O O Hf O O O O O Hf O O O Hf O O O O O O Hf O O Hf Hf Hf O O O O O Hf O O Hf Hf Hf O O Hf O O Hf O O O O Hf Hf O O Hf O Hf O Hf Hf O Hf Hf O Ho O Ho O Ge Ho O Ge O O Ho O O O O O O Ho Ho O O", "tags": "111110100100100011010101010011010011110010011010100100100001111001011011112111211211121112121122212211112122121221111112222221212122112222122222111111111111111111111", "positions_angstrom": [[8.654, 3.143, 16.643], [0.812, 9.751, 17.418], [1.582, 5.309, 10.132], [7.542, 8.819, 12.394], [6.732, 2.261, 13.47], [1.683, 9.349, 5.844], [9.164, 6.908, 9.522], [3.358, 4.165, 8.44], [4.925, 0.256, 5.602], [8.296, 8.146, 10.006], [9.61, 0.079, 6.029], [5.833, 0.377, 8.069], [4.707, 2.4, 10.848], [0.012, 7.313, 8.721], [5.95, 8.423, 5.273], [5.747, 9.278, 8.339], [7.572, 1.68, 9.799], [1.437, 3.03, 13.709], [7.364, 8.308, 6.117], [5.837, 4.928, 12.12], [2.105, 6.207, 7.688], [0.762, 1.497, 11.866], [8.967, 1.576, 5.851], [9.706, 9.884, 11.436], [4.511, 8.769, 7.393], [5.411, 8.622, 9.811], [7.072, 8.589, 7.7], [4.584, 9.181, 5.799], [7.543, 0.058, 10.114], [1.664, 9.706, 12.254], [1.116, 0.447, 8.15], [4.677, 3.986, 11.355], [8.209, 4.13, 6.541], [3.106, 8.949, 5.121], [8.482, 3.188, 18.237], [4.912, 4.978, 16.545], [6.077, 2.274, 9.982], [3.743, 7.816, 11.808], [8.014, 2.541, 6.773], [8.266, 6.064, 8.441], [1.74, 10.001, 16.086], [0.682, 6.831, 7.316], [0.907, 7.991, 6.238], [9.752, 6.29, 10.912], [4.719, 7.344, 10.61], [1.533, 2.036, 8.134], [8.232, 9.382, 11.017], [8.243, 2.182, 8.345], [0.18, 4.077, 11.723], [2.145, 10.183, 7.156], [6.48, 2.259, 6.365], [0.672, 10.481, 11.241], [10.131, 0.107, 7.586], [10.202, 5.732, 6.66], [7.359, 4.372, 12.078], [7.892, 6.78, 5.948], [8.597, 5.654, 6.891], [3.987, 2.076, 7.175], [8.492, 9.428, 5.709], [9.275, 2.742, 13.381], [0.212, 2.816, 12.681], [3.867, 6.458, 9.557], [8.382, 2.234, 11.094], [5.31, 1.259, 6.806], [0.48, 10.253, 5.15], [3.492, 2.042, 9.826], [3.064, 2.584, 8.373], [1.148, 10.448, 9.7], [5.823, 6.361, 11.337], [2.675, 5.5, 9.008], [0.616, 5.575, 11.392], [7.863, 2.866, 12.543], [10.144, 8.078, 19.303], [5.374, 9.769, 18.904], [1.994, 9.324, 22.065], [7.665, 4.715, 20.245], [4.706, 8.852, 15.577], [8.487, 9.585, 17.423], [8.992, 9.324, 22.063], [1.649, 2.833, 15.97], [3.195, 6.105, 16.659], [3.744, 8.998, 23.878], [8.902, 7.29, 14.891], [7.857, 0.861, 19.838], [0.232, 10.41, 20.151], [1.99, 1.352, 21.863], [1.865, 1.821, 19.721], [0.146, 2.767, 19.991], [3.816, 2.323, 19.636], [5.493, 4.072, 22.063], [2.807, 0.001, 19.56], [8.994, 4.076, 22.067], [8.7, 6.395, 19.629], [3.667, 9.609, 14.05], [3.743, 1.305, 23.818], [0.242, 6.557, 23.828], [3.745, 10.437, 22.347], [8.769, 6.425, 17.652], [7.243, 6.556, 23.823], [1.994, 4.076, 22.062], [3.77, 5.246, 20.341], [7.492, 8.164, 19.924], [2.765, 4.799, 18.172], [5.269, 7.861, 19.401], [0.246, 3.746, 23.877], [1.448, 0.846, 15.253], [5.493, 7.852, 23.453], [0.242, 10.439, 22.348], [8.722, 2.777, 20.118], [7.242, 3.746, 23.879], [7.873, 1.767, 16.166], [0.242, 9.0, 23.876], [8.991, 1.352, 21.867], [2.14, 1.926, 17.693], [4.311, 0.797, 18.181], [5.314, 2.328, 17.457], [2.04, 4.856, 15.581], [1.529, 9.01, 19.17], [2.06, 5.997, 19.636], [8.992, 7.852, 23.454], [8.994, 6.603, 21.869], [3.744, 6.556, 23.825], [5.492, 2.6, 23.453], [5.491, 1.351, 21.867], [0.243, 1.306, 23.82], [8.757, 9.665, 19.435], [7.241, 8.997, 23.878], [3.475, 7.006, 14.742], [5.491, 6.599, 21.87], [0.132, 5.535, 20.171], [8.993, 2.601, 23.453], [1.992, 7.853, 23.457], [3.283, 10.052, 16.708], [6.158, 6.238, 18.67], [0.243, 5.191, 22.354], [5.494, 9.322, 22.061], [3.744, 5.19, 22.352], [7.244, 1.305, 23.824], [2.474, 8.11, 13.272], [7.244, 5.188, 22.352], [1.992, 6.603, 21.872], [1.993, 2.601, 23.449], [7.244, 10.439, 22.35], [3.743, 3.747, 23.877], [6.85, 6.202, 16.5], [1.343, 8.685, 15.187], [2.829, 1.063, 13.372], [3.176, 7.817, 19.728], [7.878, 8.434, 14.076], [3.082, 4.723, 13.705], [4.406, 1.474, 12.091], [7.653, 0.06, 16.187], [8.396, 9.996, 14.716], [10.212, 3.145, 16.248], [4.886, 4.12, 18.768], [4.597, 7.649, 17.214], [1.478, 6.264, 12.612], [1.638, 7.14, 17.823], [5.283, 4.903, 13.653], [5.909, 10.383, 16.162], [6.364, 7.915, 14.877], [10.152, 7.827, 16.667], [5.765, 3.015, 15.293], [3.586, 2.696, 14.862], [7.642, 4.234, 15.969]]}, "structure_after_r2SCAN": {"cell_angstrom": [10.5, 10.5, 29.0], "elements": "Si O O O O Si Si O O O Si O Si O O Si Si O Si Si O O O O O O O Si O O Si O O O O O O O Si O Si Si O O Si O Si O O O O Si O O O O Si O O O Si O O Si O O Si O O Si Si Si O O O O Hf O O Hf Hf O O O O O Hf O O O O O Hf O O O Hf O O O O O O Hf O O Hf Hf Hf O O O O O Hf O O Hf Hf Hf O O Hf O O Hf O O O O Hf Hf O O Hf O Hf O Hf Hf O Hf Hf O Ho O Ho O Ge Ho O Ge O O Ho O O O O O O Ho Ho O O", "tags": "111110100100100011010101010011010011110010011010100100100001111001011011112111211211121112121122212211112122121221111112222221212122112222122222111111111111111111111", "positions_angstrom": [[8.759, 3.304, 16.362], [0.884, 9.919, 17.213], [1.583, 5.311, 10.132], [7.493, 8.847, 12.27], [6.755, 2.295, 13.407], [1.683, 9.349, 5.844], [9.154, 6.937, 9.504], [3.358, 4.165, 8.44], [4.925, 0.256, 5.602], [8.319, 8.214, 9.919], [9.61, 0.079, 6.029], [5.833, 0.377, 8.069], [4.76, 2.408, 10.807], [0.012, 7.313, 8.721], [5.95, 8.423, 5.273], [5.747, 9.278, 8.339], [7.565, 1.711, 9.77], [1.532, 3.115, 13.508], [7.364, 8.308, 6.117], [5.919, 4.947, 12.065], [2.105, 6.207, 7.688], [0.787, 1.547, 11.747], [8.967, 1.576, 5.851], [9.69, 9.934, 11.403], [4.511, 8.769, 7.393], [5.425, 8.628, 9.802], [7.072, 8.589, 7.7], [4.584, 9.181, 5.799], [7.506, 0.097, 10.066], [1.687, 9.753, 12.18], [1.116, 0.447, 8.15], [4.701, 3.973, 11.398], [8.209, 4.13, 6.541], [3.106, 8.949, 5.121], [8.578, 3.444, 17.95], [5.052, 5.089, 16.441], [6.095, 2.372, 9.89], [3.796, 7.781, 11.771], [8.014, 2.541, 6.773], [8.266, 6.064, 8.441], [1.825, 10.118, 15.894], [0.682, 6.831, 7.316], [0.907, 7.991, 6.238], [9.742, 6.372, 10.913], [4.758, 7.329, 10.564], [1.533, 2.036, 8.134], [8.224, 9.432, 10.941], [8.243, 2.182, 8.345], [0.085, 4.134, 11.658], [2.145, 10.183, 7.156], [6.48, 2.259, 6.365], [0.662, 10.509, 11.198], [10.131, 0.107, 7.586], [10.202, 5.732, 6.66], [7.43, 4.379, 12.02], [7.892, 6.78, 5.948], [8.597, 5.654, 6.891], [3.987, 2.076, 7.175], [8.492, 9.428, 5.709], [9.33, 2.712, 13.328], [0.238, 2.854, 12.578], [3.883, 6.444, 9.536], [8.397, 2.228, 11.058], [5.31, 1.259, 6.806], [0.48, 10.253, 5.15], [3.494, 2.068, 9.836], [3.064, 2.584, 8.373], [1.164, 10.417, 9.673], [5.889, 6.34, 11.225], [2.675, 5.5, 9.008], [0.593, 5.619, 11.368], [7.912, 2.868, 12.502], [10.181, 8.254, 18.981], [5.392, 9.914, 18.716], [2.038, 9.546, 21.762], [7.659, 4.866, 19.967], [4.779, 8.952, 15.422], [8.571, 9.728, 17.158], [9.036, 9.546, 21.76], [1.767, 2.946, 15.75], [3.311, 6.182, 16.477], [3.788, 9.22, 23.575], [9.023, 7.449, 14.707], [7.926, 1.081, 19.512], [0.276, 10.593, 19.89], [2.034, 1.573, 21.56], [1.962, 2.061, 19.46], [0.211, 2.951, 19.695], [3.906, 2.533, 19.427], [5.537, 4.294, 21.76], [2.866, 0.216, 19.356], [9.038, 4.298, 21.764], [8.637, 6.602, 19.311], [3.722, 9.693, 13.9], [3.787, 1.527, 23.515], [0.286, 6.779, 23.525], [3.789, 10.659, 22.044], [8.889, 6.524, 17.365], [7.287, 6.778, 23.52], [2.038, 4.298, 21.759], [3.889, 5.533, 20.034], [7.54, 8.406, 19.67], [2.819, 4.871, 17.971], [5.323, 8.007, 19.165], [0.29, 3.968, 23.574], [1.562, 0.954, 15.041], [5.537, 8.073, 23.15], [0.286, 10.661, 22.045], [8.785, 2.989, 19.818], [7.286, 3.968, 23.576], [7.952, 1.916, 15.983], [0.286, 9.221, 23.574], [9.035, 1.574, 21.564], [2.31, 2.025, 17.44], [4.371, 0.958, 17.963], [5.408, 2.478, 17.279], [2.202, 4.932, 15.356], [1.594, 9.206, 18.975], [2.085, 6.161, 19.35], [9.036, 8.074, 23.151], [9.038, 6.825, 21.566], [3.788, 6.778, 23.522], [5.536, 2.822, 23.15], [5.535, 1.573, 21.564], [0.287, 1.528, 23.517], [8.83, 9.867, 19.173], [7.285, 9.219, 23.575], [3.569, 7.121, 14.623], [5.535, 6.821, 21.567], [0.176, 5.712, 19.9], [9.037, 2.822, 23.15], [2.036, 8.075, 23.154], [3.357, 10.138, 16.531], [6.44, 6.47, 18.448], [0.288, 5.413, 22.051], [5.538, 9.544, 21.758], [3.788, 5.411, 22.049], [7.288, 1.527, 23.521], [2.503, 8.169, 13.188], [7.288, 5.41, 22.049], [2.036, 6.825, 21.57], [2.037, 2.823, 23.146], [7.288, 10.661, 22.047], [3.787, 3.969, 23.574], [6.983, 6.307, 16.261], [1.402, 8.796, 15.017], [2.915, 1.117, 13.187], [3.211, 8.022, 19.48], [7.944, 8.548, 13.93], [3.183, 4.776, 13.484], [4.578, 1.381, 11.984], [7.709, 0.216, 15.957], [8.403, 10.161, 14.462], [10.328, 3.274, 16.004], [5.015, 4.265, 18.606], [4.687, 7.74, 17.067], [1.486, 6.305, 12.561], [1.729, 7.246, 17.566], [5.373, 5.012, 13.595], [5.965, 10.516, 15.978], [6.458, 8.016, 14.772], [10.242, 7.981, 16.502], [5.824, 3.156, 15.172], [3.682, 2.791, 14.622], [7.76, 4.377, 15.642]]}, "notes_on_the_results": {"known_limit": "Where our DFT code holds a lanthanide's 4f shell in the core, it uses pslibrary's PAW files with an added f projector. That projector was set by agreement with VASP, so a repeat in VASP isn't wholly independent. "}, "run_times": ["melt and quench of 2 cells with the learned potential PET-MAD, 64 runs (165 atoms): 2,125 to 6,753 s each on 4 vCPUs (AMD EPYC, Intel Xeon).", "r²SCAN relaxation in our DFT code, 128 runs (165 atoms): 125 to 867 s each on 16 vCPUs (AMD EPYC, Intel Xeon).", "HSE06 single point in our DFT code, 4 runs (165 atoms): 452 to 1,089 s each on 16 vCPUs (AMD EPYC, Intel Xeon)."]}